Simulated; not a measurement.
{"formula": "Ca4Pt2Au", "space_group": "R-3m", "property": "relaxed structure and formation energy", "method": {"name": "r²SCAN", "program": "our DFT code", "known_error": "On alloys and other crystals with few anions or none in our tests, it missed measured formation enthalpies by 0.05 eV per atom and volumes by 1.5% on average. Its competing phases and elements may have used any of our builds. Put on one zero, their energies agreed within 0.13 meV per atom in nine of ten, but about one magnetic run in fifty ended in another state."}, "notes": ["A learned potential took the relaxation's first steps, and DFT finished it. No distortion of lower symmetry was looked for, except any that an order of spins or orbitals brings, so the crystal may be unstable against one.", "The values with spin–orbit coupling rest on a further run, with no atom moved. All the others leave it out. In our tests on six compounds, our DFT code and VASP differed by 0.01 eV per atom on average in the coupling's effect on the formation energy.", "The hull is built from a list of measured and predicted phases of these elements, in the same method. Most of those were relaxed by a learned potential and then loosely by DFT, which in a few left the potential's cell as it was.", "In our tests the cohesive energies of 22 transition metals missed by 0.4 eV per atom on average, and a compound carries its elements' errors in proportion.", "The states at the Fermi level are averaged over about 0.1 eV.", "A label such as Ca1 counts that element's sites, in the structure's order.", "The formation energy is relative to fcc Ca, fcc Pt and fcc Au.", "Our list of phases has no other structure of this formula, so none was compared."], "values": {"formation_energy_eV_per_atom": -0.854, "energy_above_hull_meV_per_atom": 40, "cohesive_energy_eV_per_atom": 4.16, "band_gap_eV": 0.0, "states_at_fermi_level_per_eV_per_atom": 0.39, "unenhanced_sommerfeld_coefficient_mJ_per_K2_per_mol_of_atoms": 0.91, "density_g_per_cm3": 7.22, "volume_Å3_per_atom": 24.56, "magnetic_order": "none", "formation_energy_with_spin_orbit_eV_per_atom": -0.823, "band_gap_with_spin_orbit_eV": 0.0, "states_at_fermi_level_with_spin_orbit_per_eV_per_atom": 0.42, "dimensions_of_bonding": 3, "is_polar": false, "nearest_neighbours_Å": {"Ca–Pt": 3.0, "Ca–Au": 3.05}, "neighbours": {"Ca1": "4 Pt (1 at 3.00 and 3 at 3.05 Å), 1 Au at 3.07 Å and 6 Ca (3 at 3.46 and 3 at 3.49 Å)", "Ca2": "4 Pt (3 at 3.01 and 1 at 3.07 Å), 3 Au at 3.05 Å and 6 Ca (3 at 3.49 and 3 at 3.57 Å)", "Pt": "8 Ca at 3.00 to 3.07 Å and 3 Au at 3.49 Å", "Au": "8 Ca (6 at 3.05 and 2 at 3.07 Å) and 6 Pt at 3.49 Å"}, "lowest_mixture_of_other_formulas": [{"formula": "Ca3Pt2", "space_group": "R-3", "share_of_atoms": 0.714, "formation_energy_eV_per_atom": -0.911, "structure_is_from": "the Materials Project"}, {"formula": "CaAu", "space_group": "P2_1/m", "share_of_atoms": 0.286, "formation_energy_eV_per_atom": -0.853, "structure_is_by_analogy": true}], "energy_above_that_mixture_meV_per_atom": 40}, "structure": {"cell": {"a": 4.956, "c": 24.249}, "sites": [["Ca", "6c", 0, 0, 0.1267], ["Ca", "6c", 0, 0, 0.3774], ["Pt", "6c", 0, 0, 0.2506], ["Au", "3a", 0, 0, 0]], "relaxed_in": "r²SCAN", "before_relaxation": {"source": "a calculated one from the Alexandria database", "space_group": "R-3m", "cell": {"a": 5.001, "c": 24.347}, "sites": [["Ca", "6c", 0, 0, 0.1268], ["Ca", "6c", 0, 0, 0.3774], ["Pt", "6c", 0, 0, 0.2505], ["Au", "3a", 0, 0, 0]]}}, "notes_on_the_results": {"notes": ["No lower state came from starting with parallel spins."]}, "run_times": {"relaxation_and_ground_state": ["The learned potential PET-MAD, first guess at the structure, which DFT may not use (7 atoms): 12 s on 4 vCPUs (AMD EPYC).", "Our DFT code, r²SCAN single point, 5 runs (7 atoms): from 7 s (196 k-points, light settings) to 12 s (500 k-points) on 4 vCPUs (AMD EPYC), summing to 50 s.", "Our DFT code, r²SCAN relaxation (7 atoms, 256 k-points, 4 steps): 16 s on 4 vCPUs (AMD EPYC).", "Our DFT code, r²SCAN single point with band energies (7 atoms, 256 k-points, bands at 150 k-points): 17 s on 4 vCPUs (AMD EPYC).", "Our DFT code, r²SCAN single point with density of states (7 atoms, 108 k-points, 864-point k-mesh for the density of states): 16 s on 4 vCPUs (AMD EPYC).", "Our DFT code, r²SCAN+SOC single point with density of states (7 atoms, 108 k-points, 864-point k-mesh for the density of states): 15 s on 16 vCPUs (AMD EPYC).", "Together these used 11 vCPU-minutes."]}}